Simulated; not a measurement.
{"formula": "BaIrF6", "space_group": "R-3m", "property": "magnetic ordering temperature, exchange couplings and magnons", "method": {"name": "r²SCAN fit to collinear orders' energies, with a classical Monte Carlo", "program": "The DFT code and UppASD 6.0.2", "known_error": "On insulators in our tests, it came within a quarter of the measured ordering temperature for 8 of 17, and was mostly too high."}, "notes": ["These values belong to the calculated collinear order, which may well not be the real one, and another order would have others.", "The couplings are from the energies of collinear orders, with the relaxed crystal held. 16 runs were made, in cells of up to 32 atoms. The k-meshes have 40 to 96 points. The order's distortion, which is averaged out of the structure, is left out of these runs too. It lowers the calculated order, so the model can understate that order's stability and its ordering temperature.", "The Curie–Weiss temperature is much rougher than an ordering temperature, and can have the wrong sign where couplings compete.", "With the same couplings, quantum spins S would have mean-field and Curie–Weiss temperatures (S + 1)/S times as large as these classical ones.", "The values leave out spin–orbit coupling.", "The remaining notes are on the crystal's structure and ground state.", "The magnetic orders were compared without spin–orbit coupling, which is strong on Ir, and can change which is lowest.", "r²SCAN can choose the wrong magnetic order, or give one to a crystal that really has none."], "caution": "Some of these results are doubtful; see the notes after them.", "values": {"curie_temperature_K": null}, "structure": {"cell": {"a": 7.487, "c": 7.287}, "sites": [["Ba", "3a", 0, 0, 0], ["Ir", "3b", 0, 0, 0.5], ["F", "18h", 0.1174, 0.8826, 0.666]], "relaxed_in": "r²SCAN", "starting_structure": "a calculated one from the Alexandria database"}, "ground_state": {"method": "r²SCAN", "program": "dft", "energy_above_hull_meV_per_atom": 0, "magnetic_order": "ferromagnetic", "kind_of_order_is_decided_in_this_method": false}, "notes_on_the_results": {"notes": ["Those differ slightly, which adds to the error of any difference between the runs, and can by itself fail a check.", "The fit is too poor for any of the figures below to be given as a value. Such a misfit comes from couplings of more than two spins, from orbitals that are filled differently in different orders, or from longer couplings than could be fitted.", "They are fitted to E = −Σ J e·e over pairs of unit vectors, so a positive J favours parallel spins. There are 5 couplings, out to 9.0 Å, which take in those of longer bonds. Of the couplings, 3 are too small to tell from none, and taken as none. The fit misses the energies by 5.2 meV per spin, where those energies span 25 meV per spin. The spins are Ir 1.0 μB, by the orders' net moments.", "The chief couplings in meV, each with the first atom's number of such neighbours: Ir–Ir +3.12 (6 at 4.96 Å), −2.86 (6 at 7.49 Å).", "All of one atom's couplings add up to: Ir +1.54 meV.", "Cooled in UppASD, the model ends in a spiral or canted state, 5.2 meV per spin below this order. That gain is 87.1% of the cooled state's energy. In that state the Ir–Ir pairs at 4.96 Å that are parallel in this order have a mean cosine of +0.37, and the Ir–Ir pairs at 7.49 Å that are parallel in this order have a mean cosine of −0.29. The gain is under twice what the fit misses its own energies by, so it doesn't show which state is really lower.", "In a classical Monte Carlo (UppASD) the cooled state orders at 15 K, against 46 K in mean field. That state isn't the collinear order that was calculated. In one direction its order has next to no stiffness, since its layers or chains are hardly coupled or since couplings cancel, and a lone layer or chain of such spins never quite orders. So the Monte Carlo's figure is only an estimate: the temperature at which the order spreads across the finite sample that was simulated, or across one of its layers. Whether and where the real crystal orders would depend on its anisotropy and on quantum fluctuations, which are left out. The Curie–Weiss temperature is +6.0 K for these classical spins.", "The remaining notes are on the crystal's structure and ground state.", "The magnetic order is undecided, since the lowest states are too close to rank with confidence.", "A distortion to a lower symmetry strains the crystal by up to 2.7% and shifts atoms by up to 0.01 Å, which is averaged out in the structure that is given.", "Without a U, the gap in r²SCAN of a compound with moments on an open d shell can be several times too narrow."]}, "run_times": {"this_property": ["r²SCAN single point, 12 runs (spin-polarised): from 11 s (16 atoms, 80 k-points) to 31 s (32 atoms, 40 k-points) on 16 vCPUs, summing to 3.7 min.", "r²SCAN single point, 2 runs (16 atoms, 80 k-points, spin-polarised): 14 to 25 s each on 4 vCPUs (AMD EPYC).", "r²SCAN single point, 2 runs (32 atoms, 49 k-points, spin-polarised): 15 to 20 s each on 16 vCPUs (AMD EPYC).", "UppASD, classical Heisenberg Monte Carlo temperature scan with the model's ground state (1 spin and 6 couplings per cell, supercells of some thousands of spins): 2.0 min on 16 vCPUs (AMD EPYC).", "Together these used 1.7 vCPU-hours."]}}